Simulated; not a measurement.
{"formula": "CrRhO4", "space_group": "Cmmm", "property": "magnetic moments under pressure", "method": {"name": "r²SCAN+U (U = 1 eV on Cr), from cells of slightly less and more volume with the shape and atoms relaxed, at 0 K", "program": "dft", "known_error": "In our tests of r²SCAN on three strongly magnetic metals, the net moment's fall with pressure was within 12% of the measured one in two of them, but three times too small in YFe₂, and in 29 crystals whose d ln m/d ln V was 1 or more, another meta-GGA found no magnetic order in half, and typically differed by a factor of two in the rest."}, "notes": ["The remaining notes are on the crystal's structure and ground state.", "r²SCAN+U can choose the wrong magnetic order, or give one to a crystal that really has none."], "caution": "The crystal's structure or ground state is in some doubt; see the notes after the results.", "structure": {"cell": {"a": 6.296, "b": 6.311, "c": 3.011}, "sites": [["Cr", "2a", 0, 0, 0], ["Rh", "2c", 0.5, 0, 0.5], ["O", "4h", 0.1911, 0, 0.5], ["O", "4i", 0, 0.3003, 0]], "relaxed_in": "r²SCAN+U (U = 1 eV on Cr)", "starting_structure": "a calculated one, made by putting other elements into a structure from the Materials Project or the Crystallography Open Database and relaxing it with the learned potential PET-OMat"}, "values": {"log_moment_slope_with_log_volume": 1.38, "hydrostatic_bulk_modulus_GPa": 243}, "ground_state": {"method": "r²SCAN+U", "program": "dft", "energy_above_hull_meV_per_atom": 4, "magnetic_order": "ferrimagnetic"}, "notes_on_the_results": {"notes": ["With 2% less and more volume (steps of 0.02 in ln V), and the shape and atoms relaxed, in the same magnetic order, the pressure changes by +5.10 and −4.62 GPa, which is a bulk modulus of 243 GPa. Each 1% of volume changes a by 0.36%, b by 0.41% and c by 0.23%.", "The integral of the spin density's size, which is 0.62 μB per atom, changes by −2.78% when squeezed and by +2.72% when stretched, so d ln m/d ln V is 1.38. The net moment changes by +0.015 and −0.013 μB per formula unit.", "The remaining notes are on the crystal's structure and ground state.", "The crystal comes out as a metal with its U, which suits insulators: a U favours moments, and an order of charges or orbitals that would open a gap can be missed.", "The ground state leaves out spin–orbit coupling, which is strong on Rh, and can change or remove the moments, and with them the order and any gap."]}, "run_times": {"this_property": ["r²SCAN+U relaxation in a fixed cell, 6 runs (6 atoms, 1,440 k-points, spin-polarised): from 10 s to 19 s (both of those: 3 steps) on 16 vCPUs (AMD EPYC), summing to 88 s."]}}